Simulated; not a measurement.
{"formula": "ZrTi2", "space_group": "Cmcm", "property": "Bader charges", "method": {"name": "r²SCAN, with Bader's analysis of the density", "program": "our DFT code", "known_error": "In our tests on over 100 crystals, our DFT code's and VASP's mean charges of an element differed by 0.01 e in the median, and by about 0.3 e at most, in perchlorates, where our DFT code's match a calculation with all the electrons."}, "notes": ["Sites are numbered by element in the order of the structure's list, and are given only where an element's atoms differ by 0.05 e or more.", "A Bader charge is not an oxidation state: in a salt it's usually smaller, and in an alloy it also counts how the atoms share the space.", "Our own script averages the atoms' charges, and gives any maximum of the density on a bond between two like atoms of a non-metal or metalloid to those atoms.", "Electrons between the atoms, as in an electride, count as an atom's unless the density has a maximum there."], "caution": "The crystal's structure or ground state is in some doubt; see the notes after the results.", "structure": {"cell": {"a": 3.069, "b": 15.861, "c": 4.768}, "sites": [["Zr", "4c", 0, 0.062, 0.25], ["Ti", "4c", 0, 0.3811, 0.25], ["Ti", "4c", 0, 0.7283, 0.25]], "relaxed_in": "r²SCAN", "starting_structure": "a calculated one from the Open Quantum Materials Database"}, "values": {"mean_charges_e": {"Zr": -0.02, "Ti": 0.01}, "charges_of_unlike_sites_e": {"Ti1": -0.31, "Ti2": 0.33}, "mean_basin_volumes_Å3": {"Zr": 22.2, "Ti": 17.9}}, "ground_state": {"method": "r²SCAN", "program": "our DFT code", "energy_above_hull_meV_per_atom": 50, "magnetic_order": "none"}, "notes_on_the_results": {"notes": ["The remaining notes are on the crystal's structure and ground state.", "Another structure of this formula, one from the Materials Project in space group P6/mmm, lies 17 meV per atom below the crystal."]}, "run_times": {"this_property": ["Our DFT code, r²SCAN single point with Bader charges (6 atoms, 960 k-points): 40 s on 4 vCPUs (AMD EPYC)."]}}